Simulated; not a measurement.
{"formula": "TbErAg2Se4", "space_group": "Cmm2", "property": "point defect", "of": {"defect": "Er on Tb's site"}, "method": {"name": "HSE06 supercell at one k-point, with the atoms held where r²SCAN left them after a search in PBEsol, and corrected for its size, with the 4f electrons of Er held in the core, as many as Er³⁺ has", "program": "VASP 6.6.1, with our DFT code for the band gap and the permittivities, and pydefect 0.10.1 for the correction", "known_error": "This sort of defect wasn't checked systematically, but donors' levels deeper than 0.1 eV were 0.3 eV from measured ones on average, and anion vacancies' 0.5 eV; any level at which the 4f shell of Er gains or loses an electron is missing, and so is any charge that needs one."}, "notes": ["Charges from +2 to −2 were calculated, in a supercell of 48 atoms whose images lie 9.6 Å apart. There, at one mean-value k-point, away from Γ, VASP relaxed 15 defect structures with PBEsol, and then, with r²SCAN, the best at each charge that the defect held. A relaxation stops, often at its first step in the second functional, once it is predicted to gain under 4 meV more in the first or 8 meV in the second, and that gain is counted. One that runs out of steps may have up to 50 meV left. The size correction (after Kumagai and Oba) uses a static permittivity of 17.3 to 17.9 by axis.", "An electron that might trap itself beside it wasn't sought. Only the nearest neighbours are listed, so longer bonds may be left out.", "The remaining notes are on the crystal's structure and ground state.", "Tb and Er are calculated as trivalent, with their 4f electrons held in the core, so those moments and levels are left out. Their PAW files are pslibrary's, regenerated with an added f projector that was set by agreement with VASP.", "r²SCAN puts Cu's and Ag's filled d levels too high, so such a compound's gap is typically 0.6 to 1.1 eV too narrow, and can close."], "values": {"host_band_gap_eV": 1.82, "stable_charges": [0], "transition_levels": []}, "structure": {"cell": {"a": 9.553, "b": 9.552, "c": 4.262}, "sites": [["Ag", "4c", 0.25, 0.25, 0], ["Tb", "2a", 0, 0, 0.2108], ["Er", "2b", 0, 0.5, 0.7845], ["Se", "4d", 0.204, 0, 0.7191], ["Se", "4e", 0, 0.3005, 0.2757]], "relaxed_in": "r²SCAN", "starting_structure": "a calculated one from the Open Quantum Materials Database"}, "ground_state": {"method": "r²SCAN", "program": "our DFT code", "energy_above_hull_meV_per_atom": 0, "magnetic_order_without_4f_moments": "none"}, "notes_on_the_results": {"notes": ["VASP then ran HSE06 on one of the defect's structures and on the perfect cell, with the atoms held. Those are the states that were stable in r²SCAN or might become so, and the hybrid hasn't tested any other charge. The valence-band top is the perfect cell's highest level, moved by r²SCAN's step from its k-point to the true top, and the gap of 1.8 eV is HSE06's by our DFT code. The 4f electrons of Tb and Er are held in the core, so any band edge, level or trapping that they would bring is left out.", "The defect is neutral at every Fermi level, with no level found in the gap. No positive state was found to be stable in the gap. No negative state was found to be stable in the gap.", "Counting from the valence-band top, the study from r²SCAN's energies, in the same gap, has no level in the gap.", "At a charge of 0, it has 6 Se at 2.83 to 2.89 Å, where Tb had 6 Se at 2.86 to 2.91 Å."]}, "run_times": {"this_property": ["Our DFT code, r²SCAN single point (8 atoms, 48 k-points): 22 s on 4 vCPUs (Intel Xeon).", "Our DFT code, HSE06 single point with band energies (8 atoms, 105 k-points, bands at 3 k-points): 94 s on 16 vCPUs (AMD EPYC).", "Our DFT code, r²SCAN single point with band energies (8 atoms, 108 k-points, bands at 4 k-points): 29 s on 4 vCPUs (Intel Xeon).", "Our DFT code, r²SCAN DFPT Γ-point phonons, permittivity and Born charges with their ground state (8 atoms, 128 k-points, 1,024-point k-mesh for the field's response in a reduced basis): 8.3 min on 16 vCPUs (Intel Xeon).", "pydefect, finite-size charge corrections, 12 runs: 2 to 3 s each on 4 vCPUs (Intel Xeon), summing to 25 s.", "Its runs, timed or not, include those on the perfect crystal, and the semilocal search for the defect's structures."]}}